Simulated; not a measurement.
{"material": "amorphous SiO₂/largely crystalline HfO₂ with an oxide layer of 75% Dy and 25% Al", "family": "dipole layers between amorphous silica and largely crystalline hafnia", "design": {"dopant": "Dy", "codopant": "Al", "share": 25}, "added_cations_1e14_per_cm2": {"Al": 1.81, "Dy": 5.44}, "method": "Learned potentials made this structure. NEP89 quenched the two films, and PET-MAD relaxed them, and then, with every mass set to 25 u, melted the middle of the stack at 5000 K, held it at 3200 K for 4.5 ps, cooled it to 1400 K in 9 ps and then to 100 K, and relaxed it. r²SCAN in our DFT code at 500 eV (PAW, Γ point, dipole correction) then relaxed it for up to 12 steps, towards 0.12 eV/Å. Atoms tagged 0 stayed where the potentials put them, and those tagged 2 moved as one body. The undoped stacks' and crystalline oxides' values were calculated beforehand in our DFT code, with the same PAW files. A threshold shift is the vacuum step of a blank, which is the same stack with a layer of HfO₂, less this stack's. The learned potential is poor for open 4f shells, so it melted Y in place of Dy, and only the DFT relaxation tells the two apart. There Dy is trivalent, with its 4f electrons held in the core, so their levels are left out of the gap.", "check_against_measurements": "This method missed its check: for six elements, differences between mean shifts were 0.32 V off, where 0.25 was allowed and predicting no change gives 0.44. That supports a large change's direction, and not its size. The other quantities are unchecked. Measured with Al alone, in other stacks: +40 mV for each 10¹⁴/cm² (Suarez-Segovia et al., IEEE Electron Device Letters), and +0.12 V for 0.56 nm of its oxide (Zheng et al., IEEE Transactions on Electron Devices, 2022). Measured with Dy alone, in other stacks: about −0.25 V from a 1 nm cap, of which an unknown share reached the interface (Van Elshocht et al., Journal of Vacuum Science and Technology B 27, 209, 2009).", "limits": "There is no silicon channel, gate metal or fixed charge, and the layer was put at the interface by hand. The potentials have no explicit long-range electrostatics. PET-MAD's energies favour large dipoles more than r²SCAN's do, so it probably exaggerates differences between layers. The slab's free faces can set its gap. The melt's height is fixed by an assumed volume for each oxide, which the added thickness mostly repeats.", "note": "This is one small glass. Its step scatters from glass to glass by 0.6 to 1.2 V, depending on the layer, so only the mean of many is a prediction. A state's shares are as our DFT code divides it among the atoms, and another division would give other shares.", "caution": "Some of these results are doubtful; see the notes after them.", "zero_of_the_shifts": "The blank only adds HfO₂ to HfO₂, which should shift nothing, yet its vacuum step lies 0.26 ± 0.05 V from that of the stack with no layer, for an unknown cause. So the zero of these shifts is unsure by about that much, and those from the blank were mostly more negative than the measured ones.", "threshold_shift_of_all_cells_V": {"mean": -0.287, "standard_error": 0.082, "cells": 128, "mean_from_the_stack_with_no_layer": -0.023}, "r2SCAN": {"vacuum_step_hafnia_less_silica_eV": -0.863, "slab_gap_eV": 4.406, "highest_filled_state_shares": {"Si": 0.0, "O": 0.95, "Hf": 0.02, "Al": 0.02, "Dy": 0.01}, "lowest_empty_state_shares": {"Si": 0.01, "O": 0.46, "Hf": 0.51, "Al": 0.0, "Dy": 0.02}, "threshold_shift_V": -0.99, "largest_force_left_eV_per_angstrom": 0.093, "dopants": {"Al": {"effective_coordination_number": 3.96, "oxygen_bond_angstrom": 1.77, "share_of_its_oxygens_on_Si": 0.38, "share_of_its_oxygens_on_Hf": 0.62}, "Dy": {"effective_coordination_number": 5.52, "oxygen_bond_angstrom": 2.283, "share_of_its_oxygens_on_Si": 0.32, "share_of_its_oxygens_on_Hf": 0.71}}, "Si_O_Si_bridges": 42, "oxygens_on_one_Si": 12, "O_O_bonds": 0}, "structure_from_the_learned_potentials": {"cell_angstrom": [10.5, 10.5, 29.0], "elements": "Si Si Si O O O O O Si O O O O O O O O O Si O Si O O O Si O O O O O Si O Si O O Si Si O Si Si Si O O O Si O O O Si O O Si O Si Si O O O O O O O O Si O O O Si Si O Si Si Hf O O Hf Hf O Hf O O O O O O Hf O Hf O Hf Hf O O Hf Hf O O O O Hf O O Hf O O O O Hf Hf Hf O Hf O O O O O Hf O O O O O Hf O Hf Hf O Hf O O O Hf O Hf O O O O O Hf O O O O O Al O Dy O O O O Dy O Dy Dy O O O Dy Al Dy O", "tags": "10100011001001011011010010101011010110001111011001101101000110010101100012212221222112122222121212221112112111221111212111212122111122222121112111111111111111111111", "positions_angstrom": [[6.242, 7.967, 11.142], [5.356, 6.507, 5.868], [5.527, 1.608, 9.236], [4.18, 5.397, 5.707], [1.628, 4.806, 5.635], [1.114, 8.47, 7.802], [4.734, 2.188, 10.492], [4.909, 4.548, 13.086], [8.049, 5.33, 6.08], [6.78, 2.412, 8.533], [9.665, 1.532, 10.278], [6.089, 2.103, 6.016], [2.906, 4.525, 7.931], [1.98, 2.733, 12.893], [0.042, 10.028, 6.003], [0.051, 10.466, 12.195], [5.88, 6.659, 11.98], [6.75, 5.894, 5.275], [2.932, 5.607, 9.224], [5.963, 9.343, 12.111], [1.043, 8.726, 6.21], [7.664, 8.639, 10.664], [2.514, 9.02, 5.651], [9.442, 9.755, 8.336], [0.555, 1.803, 9.464], [4.476, 9.098, 7.554], [5.326, 7.988, 9.843], [7.927, 3.803, 6.588], [2.617, 9.976, 12.196], [8.487, 1.21, 6.785], [0.363, 4.658, 10.296], [1.706, 0.957, 10.271], [0.017, 8.71, 8.96], [0.289, 4.556, 11.887], [3.513, 2.834, 5.994], [0.538, 3.406, 13.019], [9.486, 1.137, 11.853], [0.571, 7.324, 5.549], [4.574, 1.642, 6.367], [4.758, 7.742, 8.388], [5.941, 3.588, 14.027], [7.964, 0.601, 11.99], [6.316, 0.272, 9.836], [5.287, 2.12, 13.786], [0.358, 5.767, 5.988], [0.968, 3.326, 9.618], [0.876, 8.991, 10.29], [5.62, 6.753, 7.451], [9.351, 6.058, 8.514], [1.472, 5.768, 9.903], [9.36, 4.95, 9.702], [4.083, 9.208, 5.973], [3.911, 5.402, 10.603], [9.064, 7.901, 14.962], [9.804, 0.37, 7.207], [9.625, 7.425, 9.282], [4.896, 7.964, 5.249], [0.142, 5.61, 7.609], [4.504, 1.344, 7.972], [8.189, 8.266, 13.63], [3.469, 6.634, 13.131], [0.369, 1.413, 7.912], [4.37, 0.25, 5.55], [4.443, 5.799, 12.125], [9.456, 5.36, 5.253], [0.015, 8.682, 15.08], [3.315, 7.041, 8.554], [1.349, 10.185, 11.251], [7.08, 10.133, 11.081], [8.207, 6.273, 7.4], [3.06, 4.377, 6.308], [7.349, 2.369, 6.997], [6.395, 8.788, 14.389], [9.905, 5.232, 23.695], [6.408, 8.039, 23.75], [7.795, 9.834, 19.67], [1.158, 9.19, 23.319], [9.907, 10.482, 23.696], [8.156, 3.939, 23.324], [8.121, 3.92, 19.008], [1.157, 7.72, 21.929], [1.155, 5.195, 21.737], [2.905, 5.232, 23.691], [1.101, 1.265, 17.808], [3.05, 9.3, 19.486], [2.907, 1.356, 22.221], [2.653, 4.29, 16.295], [8.159, 9.189, 23.324], [6.404, 2.789, 23.751], [6.406, 1.353, 22.226], [1.156, 3.94, 23.319], [8.154, 2.468, 21.937], [4.294, 1.168, 17.692], [2.907, 6.606, 22.221], [8.12, 5.861, 19.523], [4.665, 10.445, 21.738], [5.988, 9.241, 18.877], [2.908, 8.042, 23.746], [4.662, 5.196, 21.739], [4.657, 3.94, 23.321], [9.485, 0.846, 15.838], [2.896, 4.116, 19.721], [1.3, 0.085, 19.527], [8.157, 7.719, 21.935], [6.406, 10.409, 15.624], [4.433, 9.416, 14.254], [8.156, 5.192, 21.741], [2.767, 7.841, 18.03], [6.405, 7.718, 17.478], [0.556, 10.276, 16.343], [4.659, 7.72, 21.933], [9.904, 1.354, 22.224], [2.514, 7.262, 15.862], [0.619, 3.914, 18.299], [2.886, 6.624, 20.015], [6.275, 6.289, 20.166], [8.156, 10.443, 21.741], [6.855, 3.874, 17.299], [6.406, 5.23, 23.698], [8.575, 0.036, 18.063], [7.973, 8.492, 16.102], [1.247, 6.489, 18.032], [1.155, 10.445, 21.737], [4.308, 0.081, 15.965], [9.91, 8.041, 23.747], [4.614, 0.15, 19.475], [4.66, 9.19, 23.322], [1.154, 2.469, 21.93], [1.23, 5.304, 19.635], [10.008, 0.994, 20.062], [4.526, 6.623, 17.912], [9.971, 6.261, 20.148], [6.408, 6.603, 22.225], [4.657, 2.47, 21.931], [9.906, 6.604, 22.222], [6.407, 10.48, 23.7], [2.908, 10.482, 23.689], [8.046, 7.926, 18.962], [2.905, 2.792, 23.745], [8.925, 4.045, 16.429], [4.531, 5.345, 19.582], [2.874, 1.298, 20.028], [9.907, 2.791, 23.748], [7.328, 2.008, 17.094], [4.231, 9.031, 17.047], [5.669, 4.117, 15.569], [8.861, 4.55, 14.753], [1.014, 9.193, 17.986], [3.721, 1.639, 12.29], [2.304, 0.007, 15.392], [6.425, 0.902, 20.112], [9.794, 2.353, 12.821], [7.504, 3.962, 13.806], [4.047, 5.75, 15.433], [5.131, 3.887, 18.37], [0.672, 5.182, 16.388], [9.482, 2.331, 18.149], [5.78, 7.273, 15.468], [7.204, 5.92, 17.623], [9.325, 6.298, 15.063], [2.863, 2.868, 17.988], [7.882, 0.471, 16.475], [2.473, 8.526, 14.043], [0.101, 4.144, 14.391]]}, "structure_after_r2SCAN": {"cell_angstrom": [10.5, 10.5, 29.0], "elements": "Si Si Si O O O O O Si O O O O O O O O O Si O Si O O O Si O O O O O Si O Si O O Si Si O Si Si Si O O O Si O O O Si O O Si O Si Si O O O O O O O O Si O O O Si Si O Si Si Hf O O Hf Hf O Hf O O O O O O Hf O Hf O Hf Hf O O Hf Hf O O O O Hf O O Hf O O O O Hf Hf Hf O Hf O O O O O Hf O O O O O Hf O Hf Hf O Hf O O O Hf O Hf O O O O O Hf O O O O O Al O Dy O O O O Dy O Dy Dy O O O Dy Al Dy O", "tags": "10100011001001011011010010101011010110001111011001101101000110010101100012212221222112122222121212221112112111221111212111212122111122222121112111111111111111111111", "positions_angstrom": [[6.195, 7.936, 11.163], [5.356, 6.507, 5.868], [5.531, 1.591, 9.228], [4.18, 5.397, 5.707], [1.628, 4.806, 5.635], [1.114, 8.47, 7.802], [4.749, 2.145, 10.497], [4.767, 4.421, 12.91], [8.049, 5.33, 6.08], [6.78, 2.412, 8.533], [9.59, 1.512, 10.186], [6.089, 2.103, 6.016], [2.906, 4.525, 7.931], [1.853, 2.717, 12.877], [0.042, 10.028, 6.003], [-0.039, 10.507, 12.144], [5.78, 6.65, 12.012], [6.75, 5.894, 5.275], [2.91, 5.614, 9.202], [5.844, 9.353, 12.037], [1.043, 8.726, 6.21], [7.618, 8.604, 10.686], [2.514, 9.02, 5.651], [9.442, 9.755, 8.336], [0.506, 1.835, 9.452], [4.476, 9.098, 7.554], [5.316, 7.944, 9.842], [7.927, 3.803, 6.588], [2.543, 10.022, 12.164], [8.487, 1.21, 6.785], [0.347, 4.701, 10.301], [1.651, 0.997, 10.265], [0.017, 8.71, 8.96], [0.297, 4.641, 11.891], [3.513, 2.834, 5.994], [0.426, 3.417, 12.97], [9.381, 1.152, 11.764], [0.571, 7.324, 5.549], [4.574, 1.642, 6.367], [4.758, 7.742, 8.388], [5.75, 3.528, 13.936], [7.873, 0.602, 11.925], [6.307, 0.221, 9.745], [5.087, 2.047, 13.784], [0.358, 5.767, 5.988], [0.921, 3.352, 9.631], [0.856, 9.002, 10.291], [5.62, 6.753, 7.451], [9.351, 6.058, 8.514], [1.449, 5.802, 9.875], [9.341, 4.96, 9.702], [4.083, 9.208, 5.973], [3.88, 5.374, 10.546], [8.838, 7.85, 14.798], [9.804, 0.37, 7.207], [9.623, 7.427, 9.276], [4.896, 7.964, 5.249], [0.142, 5.61, 7.609], [4.504, 1.344, 7.972], [7.961, 8.22, 13.472], [3.345, 6.567, 13.068], [0.369, 1.413, 7.912], [4.37, 0.25, 5.55], [4.349, 5.757, 12.08], [9.456, 5.36, 5.253], [-0.217, 8.634, 14.92], [3.315, 7.041, 8.554], [1.28, 10.226, 11.23], [7.006, 10.102, 11.036], [8.207, 6.273, 7.4], [3.06, 4.377, 6.308], [7.349, 2.369, 6.997], [6.175, 8.745, 14.287], [9.587, 5.273, 23.503], [6.09, 8.079, 23.558], [7.48, 9.859, 19.506], [0.84, 9.231, 23.127], [9.589, 10.522, 23.504], [7.837, 3.98, 23.132], [7.841, 3.92, 18.869], [0.839, 7.761, 21.737], [0.837, 5.236, 21.545], [2.587, 5.273, 23.498], [0.805, 1.266, 17.608], [2.728, 9.33, 19.336], [2.589, 1.397, 22.028], [2.389, 4.297, 16.181], [7.84, 9.23, 23.132], [6.085, 2.83, 23.559], [6.088, 1.394, 22.034], [0.838, 3.981, 23.126], [7.836, 2.509, 21.745], [3.998, 1.173, 17.516], [2.589, 6.647, 22.028], [7.82, 5.872, 19.358], [4.347, 10.486, 21.546], [5.671, 9.221, 18.782], [2.589, 8.083, 23.554], [4.344, 5.237, 21.547], [4.339, 3.98, 23.129], [9.216, 0.81, 15.642], [2.591, 4.15, 19.55], [0.989, 0.112, 19.341], [7.839, 7.76, 21.742], [6.151, 10.34, 15.546], [4.219, 9.356, 14.142], [7.838, 5.233, 21.548], [2.475, 7.862, 17.901], [6.131, 7.723, 17.355], [0.299, 10.261, 16.151], [4.341, 7.761, 21.74], [9.586, 1.394, 22.031], [2.235, 7.236, 15.729], [0.333, 3.939, 18.126], [2.593, 6.656, 19.826], [5.961, 6.326, 19.968], [7.838, 10.484, 21.549], [6.581, 3.866, 17.185], [6.088, 5.271, 23.506], [8.264, 0.043, 17.9], [7.753, 8.42, 15.943], [0.938, 6.536, 17.885], [0.837, 10.486, 21.544], [4.049, 0.064, 15.81], [9.592, 8.082, 23.555], [4.309, 0.163, 19.295], [4.342, 9.231, 23.129], [0.836, 2.51, 21.737], [0.922, 5.329, 19.456], [9.709, 1.048, 19.87], [4.218, 6.6, 17.713], [9.667, 6.291, 19.963], [6.09, 6.644, 22.032], [4.339, 2.511, 21.739], [9.588, 6.645, 22.03], [6.089, 10.521, 23.507], [2.59, 10.523, 23.497], [7.761, 7.946, 18.792], [2.586, 2.833, 23.552], [8.658, 4.051, 16.317], [4.229, 5.35, 19.399], [2.556, 1.328, 19.835], [9.589, 2.832, 23.556], [7.07, 2.019, 16.889], [3.958, 9.033, 16.924], [5.45, 4.135, 15.432], [8.646, 4.494, 14.636], [0.722, 9.204, 17.81], [3.599, 1.637, 12.233], [2.059, -0.052, 15.222], [6.106, 0.94, 19.915], [9.663, 2.427, 12.648], [7.315, 3.858, 13.69], [3.822, 5.75, 15.413], [4.832, 3.883, 18.208], [0.432, 5.231, 16.241], [9.207, 2.355, 17.952], [5.532, 7.258, 15.365], [6.904, 5.916, 17.468], [9.109, 6.248, 14.878], [2.545, 2.863, 17.842], [7.624, 0.478, 16.307], [2.269, 8.464, 13.918], [-0.1, 4.077, 14.339]]}, "notes_on_the_results": {"known_limit": "Where our DFT code holds a lanthanide's 4f shell in the core, it uses pslibrary's PAW files with an added f projector. That projector was set by agreement with VASP, so a repeat in VASP isn't wholly independent. "}, "run_times": ["melt and quench of 2 cells with the learned potential PET-MAD, 64 runs (164 atoms): 2,226 to 5,604 s each on 4 vCPUs (AMD EPYC, Intel Xeon).", "r²SCAN relaxation in our DFT code, 128 runs (164 atoms): 126 to 999 s each on 16 vCPUs (AMD EPYC, Intel Xeon).", "HSE06 single point in our DFT code, 4 runs (164 atoms): 630 to 1,630 s each on 16 vCPUs (AMD EPYC, Intel Xeon)."]}